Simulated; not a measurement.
{"formula": "Rb6HgSe4", "space_group": "P6_3mc", "property": "electric field gradients and quadrupole couplings", "method": {"name": "r²SCAN+rVV10", "program": "dft", "known_error": "These runs use's own PAW data, which differ from the ground state's."}, "notes": ["The gradients are for atoms at rest. Vzz is the tensor's principal value of largest size. A coupling is the size of eQVzz/h, for the isotope's tabulated quadrupole moment Q (Stone, IAEA, INDC(NDS)-0833, 2021). A site's number counts its element's sites in the structure's order.", "Spin–orbit coupling is left out, which can move the gradients at and beside Hg. In our tests it moved some heavy elements' by next to nothing, and Bi's in Bi₂Se₃ by over half.", "We haven't compared a gradient at Hg with measurement, so the known error doesn't cover it.", "The remaining notes are on the crystal's structure and ground state.", "The gap in r²SCAN+rVV10 is typically 20 to 30% too narrow, by our tests."], "structure": {"cell": {"a": 10.73, "c": 8.102}, "sites": [["Rb", "6c", 0.1494, 0.8506, 0], ["Rb", "6c", 0.4756, 0.5244, 0.3185], ["Hg", "2b", "1/3", "2/3", 0.6949], ["Se", "2b", "1/3", "2/3", 0.0345], ["Se", "6c", 0.1931, 0.8069, 0.595]], "relaxed_in": "r²SCAN+rVV10", "starting_structure": "a calculated one from the Materials Project"}, "values": {"sites": {"Rb1": {"Vzz_1e21_V_per_m2": 3.5, "asymmetry": 0.76, "isotope": "87Rb", "quadrupole_coupling_size_MHz": 11.3, "highest_NQR_line_MHz": 6.16}, "Rb2": {"Vzz_1e21_V_per_m2": -3.93, "asymmetry": 0.22, "isotope": "87Rb", "quadrupole_coupling_size_MHz": 12.7, "highest_NQR_line_MHz": 6.4}, "Hg": {"Vzz_1e21_V_per_m2": 2.15, "asymmetry": 0.0, "Vzz_axis": "along c (towards a neighbouring Se)", "isotope": "201Hg", "quadrupole_coupling_size_MHz": 20.1, "highest_NQR_line_MHz": 10.0}, "Se1": {"Vzz_1e21_V_per_m2": 18.2, "asymmetry": 0.0}, "Se2": {"Vzz_1e21_V_per_m2": 21.4, "asymmetry": 0.08}}}, "ground_state": {"method": "r²SCAN+rVV10", "program": "dft", "energy_above_hull_meV_per_atom": 0, "magnetic_order": "none"}, "run_times": {"this_property": ["r²SCAN+rVV10 single point with electric field gradients (22 atoms, 80 k-points): 95 s on 4 vCPUs (Intel Xeon)."]}}